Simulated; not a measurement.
{"material": "amorphous SiO₂/largely crystalline HfO₂ with an oxide layer of 50% Rb and 50% Tb", "family": "dipole layers between amorphous silica and largely crystalline hafnia", "design": {"dopant": "Rb", "codopant": "Tb", "share": 50}, "added_cations_1e14_per_cm2": {"Rb": 3.63, "Tb": 3.63}, "method": "Learned potentials made this structure. NEP89 quenched the two films, and PET-MAD relaxed them, and then, with every mass set to 25 u, melted the middle of the stack at 5000 K, held it at 3200 K for 4.5 ps, cooled it to 1400 K in 9 ps and then to 100 K, and relaxed it. r²SCAN in our DFT code at 500 eV (PAW, Γ point, dipole correction) then relaxed it for up to 12 steps, towards 0.12 eV/Å. Atoms tagged 0 stayed where the potentials put them, and those tagged 2 moved as one body. The undoped stacks' and crystalline oxides' values were calculated beforehand in our DFT code, with the same PAW files. A threshold shift is the vacuum step of a blank, which is the same stack with a layer of HfO₂, less this stack's. The learned potential is poor for open 4f shells, so it melted Y in place of Tb, and only the DFT relaxation tells the two apart. There Tb is trivalent, with its 4f electrons held in the core, so their levels are left out of the gap.", "check_against_measurements": "This method missed its check: for six elements, differences between mean shifts were 0.32 V off, where 0.25 was allowed and predicting no change gives 0.44. That supports a large change's direction, and not its size. The other quantities are unchecked. No measured shift was compared for Rb. No measured shift was compared for Tb.", "limits": "There is no silicon channel, gate metal or fixed charge, and the layer was put at the interface by hand. The potentials have no explicit long-range electrostatics. PET-MAD's energies favour large dipoles more than r²SCAN's do, so it probably exaggerates differences between layers. The slab's free faces can set its gap. The melt's height is fixed by an assumed volume for each oxide, which the added thickness mostly repeats.", "note": "This is one small glass. Its step scatters from glass to glass by 0.6 to 1.2 V, depending on the layer, so only the mean of many is a prediction. A state's shares are as our DFT code divides it among the atoms, and another division would give other shares.", "caution": "Some of these results are doubtful; see the notes after them.", "zero_of_the_shifts": "The blank only adds HfO₂ to HfO₂, which should shift nothing, yet its vacuum step lies 0.26 ± 0.05 V from that of the stack with no layer, for an unknown cause. So the zero of these shifts is unsure by about that much, and those from the blank were mostly more negative than the measured ones.", "threshold_shift_of_all_cells_V": {"mean": -1.155, "standard_error": 0.095, "cells": 125, "mean_from_the_stack_with_no_layer": -0.887}, "r2SCAN": {"vacuum_step_hafnia_less_silica_eV": 0.176, "slab_gap_eV": 3.935, "highest_filled_state_shares": {"O": 0.96, "Si": 0.0, "Hf": 0.04, "Rb": 0.0, "Tb": 0.0}, "lowest_empty_state_shares": {"O": 0.64, "Si": 0.15, "Hf": 0.05, "Rb": 0.12, "Tb": 0.05}, "threshold_shift_V": -2.017, "largest_force_left_eV_per_angstrom": 0.103, "dopants": {"Rb": {"effective_coordination_number": 5.73, "oxygen_bond_angstrom": 2.97, "share_of_its_oxygens_on_Si": 0.57, "share_of_its_oxygens_on_Hf": 0.38}, "Tb": {"effective_coordination_number": 4.86, "oxygen_bond_angstrom": 2.225, "share_of_its_oxygens_on_Si": 0.38, "share_of_its_oxygens_on_Hf": 0.62}}, "Si_O_Si_bridges": 44, "oxygens_on_one_Si": 8, "O_O_bonds": 0}, "structure_from_the_learned_potentials": {"cell_angstrom": [10.5, 10.5, 30.0], "elements": "O Si O Si O O Si Si O Si O Si O O O O Si O O O O Si Si O O O Si O O O O O Si O O O O Si O O O O Si O O Si Si Si O O O Si O O Si O O O O O O Si Si O O O O O Si Si Si Si O Hf O O Hf O O O Hf Hf O O O Hf O Hf O Hf O O Hf O O O O Hf O O O O O Hf Hf O O Hf Hf O O Hf Hf O Hf O O Hf O O O O O O O O Hf O Hf O Hf O O O O O O Hf O O O Hf Hf Hf Rb O O O Rb O Tb O O Tb O Tb Tb O Rb Rb", "tags": "0011100001111100010101111001100101010111011010111111001101100000000000111122222221121211112122221211111121212222222221211112222111221212111121111111111111111111", "positions_angstrom": [[10.264, 2.8, 5.722], [2.263, 7.018, 7.266], [4.395, 5.936, 12.802], [5.876, 0.791, 12.74], [3.996, 7.819, 11.069], [3.798, 2.827, 8.511], [10.419, 5.594, 7.762], [8.931, 3.667, 6.23], [3.517, 6.931, 6.263], [4.79, 7.537, 12.497], [5.746, 2.016, 9.861], [4.322, 2.747, 9.998], [7.637, 5.09, 12.623], [5.56, 10.424, 11.362], [2.628, 7.058, 8.847], [5.298, 7.05, 8.087], [6.586, 6.3, 8.679], [6.389, 0.039, 14.029], [7.691, 7.498, 8.744], [8.772, 6.736, 10.974], [1.378, 5.684, 7.083], [0.435, 0.555, 12.65], [2.986, 0.498, 17.074], [9.1, 2.669, 10.295], [0.751, 0.217, 11.112], [4.754, 1.205, 6.57], [3.985, 2.627, 6.907], [7.814, 0.498, 10.263], [1.706, 1.529, 13.081], [5.816, 10.239, 8.54], [1.142, 0.468, 6.352], [4.237, 8.509, 13.665], [9.658, 3.0, 8.792], [3.972, 1.77, 17.095], [2.437, 2.69, 6.358], [2.932, 3.758, 12.799], [10.167, 6.987, 8.538], [7.296, 6.21, 11.593], [4.433, 4.19, 10.722], [4.465, 1.596, 13.149], [7.506, 3.908, 5.444], [1.394, 8.209, 10.826], [6.21, 0.455, 9.947], [3.308, 9.922, 7.662], [9.504, 1.365, 12.506], [5.055, 7.336, 6.5], [0.565, 9.446, 10.18], [9.044, 7.542, 9.596], [6.493, 5.777, 10.201], [7.04, 1.914, 12.27], [9.527, 9.0, 10.046], [3.557, 4.938, 11.862], [1.452, 8.335, 6.758], [1.031, 9.946, 8.758], [2.628, 7.249, 10.434], [3.228, 1.927, 10.893], [5.306, 8.948, 6.276], [2.356, 5.786, 11.149], [6.394, 7.483, 12.203], [5.923, 6.235, 5.634], [10.247, 4.506, 8.944], [1.723, 9.815, 7.337], [6.281, 4.722, 6.206], [6.855, 5.044, 7.695], [4.933, 3.802, 6.277], [8.547, 2.899, 7.613], [9.44, 5.187, 6.54], [0.447, 2.175, 8.207], [0.943, 2.064, 6.637], [4.836, 10.209, 7.234], [3.075, 2.148, 12.495], [8.367, 1.61, 11.336], [9.499, 5.318, 18.956], [0.686, 9.218, 19.333], [0.674, 6.394, 24.492], [0.669, 8.836, 24.554], [9.423, 2.448, 24.131], [2.42, 6.443, 22.534], [4.169, 6.393, 24.491], [2.421, 1.196, 22.55], [2.42, 7.689, 24.123], [4.385, 3.298, 18.374], [7.746, 2.546, 20.631], [9.42, 9.168, 22.741], [6.271, 2.496, 18.576], [5.923, 2.448, 24.131], [4.107, 0.098, 20.899], [6.077, 1.334, 20.357], [0.645, 7.806, 20.758], [2.41, 6.627, 20.463], [5.917, 6.447, 22.533], [9.613, 8.066, 18.791], [0.673, 5.031, 23.016], [2.421, 3.914, 22.734], [7.672, 8.836, 24.556], [0.671, 3.593, 24.55], [7.826, 0.004, 20.845], [9.42, 7.692, 24.124], [9.546, 2.809, 18.792], [2.303, 8.089, 18.792], [6.078, 10.337, 18.983], [5.839, 4.919, 19.071], [1.997, 5.532, 18.718], [9.321, 6.692, 20.373], [4.171, 10.283, 23.032], [0.782, 0.039, 20.856], [9.424, 6.444, 22.537], [0.669, 4.027, 19.337], [7.672, 10.284, 23.034], [5.922, 3.919, 22.737], [7.672, 1.151, 24.509], [2.421, 2.446, 24.132], [0.671, 10.283, 23.032], [9.425, 3.914, 22.732], [7.674, 5.03, 23.013], [0.674, 1.149, 24.508], [4.169, 8.834, 24.552], [9.465, 1.436, 20.416], [4.172, 1.148, 24.507], [4.339, 2.496, 20.291], [4.013, 5.285, 20.908], [7.688, 5.29, 20.842], [0.711, 2.554, 20.759], [5.922, 9.172, 22.744], [7.674, 3.593, 24.546], [5.922, 1.2, 22.55], [5.92, 7.69, 24.123], [2.352, 2.944, 18.86], [7.883, 9.351, 18.888], [9.582, 0.085, 18.846], [4.171, 5.03, 23.015], [2.42, 9.169, 22.741], [5.088, 7.281, 18.291], [9.422, 1.195, 22.551], [7.416, 7.688, 20.016], [7.669, 6.396, 24.487], [2.435, 0.222, 18.67], [2.519, 1.52, 20.43], [0.692, 5.273, 20.931], [3.906, 9.628, 16.678], [4.17, 3.591, 24.548], [7.773, 3.982, 19.078], [5.983, 5.87, 17.113], [5.701, 6.441, 20.418], [9.415, 6.867, 16.213], [5.984, 6.974, 15.518], [7.573, 4.715, 17.115], [7.561, 9.161, 16.955], [6.03, 3.927, 14.334], [4.304, 4.808, 16.879], [5.878, 9.097, 15.574], [4.159, 7.76, 20.714], [1.757, 0.394, 16.065], [4.238, 9.224, 19.159], [1.704, 7.454, 15.674], [2.249, 9.194, 14.703], [2.93, 6.688, 17.168], [0.422, 9.841, 13.66], [9.423, 1.04, 16.158], [10.312, 4.635, 12.125]]}, "structure_after_r2SCAN": {"cell_angstrom": [10.5, 10.5, 30.0], "elements": "O Si O Si O O Si Si O Si O Si O O O O Si O O O O Si Si O O O Si O O O O O Si O O O O Si O O O O Si O O Si Si Si O O O Si O O Si O O O O O O Si Si O O O O O Si Si Si Si O Hf O O Hf O O O Hf Hf O O O Hf O Hf O Hf O O Hf O O O O Hf O O O O O Hf Hf O O Hf Hf O O Hf Hf O Hf O O Hf O O O O O O O O Hf O Hf O Hf O O O O O O Hf O O O Hf Hf Hf Rb O O O Rb O Tb O O Tb O Tb Tb O Rb Rb", "tags": "0011100001111100010101111001100101010111011010111111001101100000000000111122222221121211112122221211111121212222222221211112222111221212111121111111111111111111", "positions_angstrom": [[10.264, 2.8, 5.722], [2.263, 7.018, 7.266], [4.454, 5.889, 12.785], [5.9, 0.728, 12.714], [4.078, 7.748, 11.026], [3.798, 2.827, 8.511], [10.419, 5.594, 7.762], [8.931, 3.667, 6.23], [3.517, 6.931, 6.263], [4.883, 7.469, 12.456], [5.767, 2.01, 9.84], [4.342, 2.732, 9.991], [7.69, 4.964, 12.541], [5.58, 10.385, 11.325], [2.628, 7.058, 8.847], [5.298, 7.05, 8.087], [6.586, 6.3, 8.679], [6.469, -0.021, 13.971], [7.691, 7.498, 8.744], [8.809, 6.666, 10.942], [1.378, 5.684, 7.083], [0.449, 0.544, 12.62], [3.148, 0.434, 16.881], [9.11, 2.662, 10.29], [0.76, 0.238, 11.074], [4.754, 1.205, 6.57], [3.985, 2.627, 6.907], [7.842, 0.489, 10.231], [1.707, 1.534, 13.042], [5.816, 10.239, 8.54], [1.142, 0.468, 6.352], [4.352, 8.468, 13.593], [9.658, 3.0, 8.792], [4.171, 1.672, 16.905], [2.437, 2.69, 6.358], [2.985, 3.72, 12.787], [10.167, 6.987, 8.538], [7.347, 6.121, 11.559], [4.448, 4.176, 10.7], [4.479, 1.514, 13.13], [7.506, 3.908, 5.444], [1.473, 8.233, 10.837], [6.235, 0.451, 9.937], [3.308, 9.922, 7.662], [9.51, 1.344, 12.49], [5.055, 7.336, 6.5], [0.592, 9.434, 10.187], [9.05, 7.526, 9.6], [6.512, 5.73, 10.176], [7.035, 1.879, 12.233], [9.558, 8.964, 10.082], [3.588, 4.912, 11.856], [1.452, 8.335, 6.758], [1.031, 9.946, 8.758], [2.674, 7.232, 10.437], [3.261, 1.897, 10.88], [5.306, 8.948, 6.276], [2.383, 5.775, 11.157], [6.481, 7.409, 12.159], [5.923, 6.235, 5.634], [10.247, 4.506, 8.944], [1.723, 9.815, 7.337], [6.281, 4.722, 6.206], [6.855, 5.044, 7.695], [4.933, 3.802, 6.277], [8.547, 2.899, 7.613], [9.44, 5.187, 6.54], [0.447, 2.175, 8.207], [0.943, 2.064, 6.637], [4.836, 10.209, 7.234], [3.104, 2.11, 12.484], [8.377, 1.596, 11.323], [9.711, 5.171, 18.693], [0.892, 9.061, 19.115], [0.892, 6.234, 24.242], [0.886, 8.675, 24.303], [9.641, 2.287, 23.88], [2.637, 6.283, 22.283], [4.387, 6.232, 24.24], [2.638, 1.035, 22.299], [2.637, 7.529, 23.872], [4.58, 3.215, 18.192], [7.951, 2.394, 20.374], [9.638, 9.008, 22.49], [6.454, 2.381, 18.34], [6.14, 2.287, 23.881], [4.33, -0.04, 20.651], [6.28, 1.189, 20.106], [0.864, 7.653, 20.526], [2.624, 6.468, 20.212], [6.135, 6.287, 22.282], [9.819, 7.906, 18.574], [0.89, 4.87, 22.765], [2.638, 3.753, 22.483], [7.889, 8.675, 24.305], [0.889, 3.432, 24.299], [8.03, -0.153, 20.593], [9.638, 7.531, 23.873], [9.746, 2.653, 18.539], [2.504, 7.932, 18.553], [6.303, 10.207, 18.704], [6.064, 4.826, 18.808], [2.212, 5.37, 18.452], [9.547, 6.521, 20.132], [4.388, 10.122, 22.781], [0.993, -0.109, 20.617], [9.641, 6.283, 22.286], [0.868, 3.867, 19.092], [7.89, 10.123, 22.783], [6.14, 3.758, 22.486], [7.89, 0.99, 24.258], [2.639, 2.285, 23.881], [0.888, 10.122, 22.782], [9.642, 3.753, 22.481], [7.892, 4.869, 22.762], [0.892, 0.988, 24.258], [4.386, 8.674, 24.301], [9.673, 1.285, 20.176], [4.39, 0.988, 24.256], [4.554, 2.356, 20.07], [4.224, 5.121, 20.626], [7.916, 5.13, 20.589], [0.903, 2.411, 20.519], [6.14, 9.012, 22.493], [7.892, 3.432, 24.296], [6.139, 1.039, 22.299], [6.138, 7.53, 23.872], [2.563, 2.803, 18.651], [8.1, 9.195, 18.678], [9.791, -0.075, 18.617], [4.388, 4.869, 22.764], [2.637, 9.008, 22.49], [5.294, 7.21, 17.941], [9.639, 1.034, 22.3], [7.616, 7.531, 19.781], [7.887, 6.235, 24.236], [2.617, 0.1, 18.457], [2.724, 1.381, 20.209], [0.901, 5.123, 20.67], [4.008, 9.536, 16.462], [4.388, 3.43, 24.297], [7.983, 3.838, 18.829], [6.202, 5.752, 16.85], [5.924, 6.308, 20.194], [9.567, 6.765, 15.988], [6.216, 6.836, 15.24], [7.774, 4.556, 16.854], [7.815, 8.996, 16.734], [6.135, 3.747, 14.272], [4.527, 4.688, 16.632], [6.032, 8.961, 15.494], [4.379, 7.601, 20.446], [1.905, 0.387, 15.883], [4.431, 9.104, 18.904], [1.81, 7.365, 15.461], [2.356, 9.145, 14.562], [3.121, 6.552, 16.906], [0.459, 9.792, 13.575], [9.548, 0.935, 16.001], [10.376, 4.613, 12.172]]}, "notes_on_the_results": {"known_limit": "Where our DFT code holds a lanthanide's 4f shell in the core, it uses pslibrary's PAW files with an added f projector. That projector was set by agreement with VASP, so a repeat in VASP isn't wholly independent. "}, "run_times": ["melt and quench of 2 cells with the learned potential PET-MAD, 64 runs (160 atoms): 2,003 to 4,885 s each on 4 vCPUs (AMD EPYC, Intel Xeon).", "r²SCAN relaxation in our DFT code, 125 runs (160 atoms): 117 to 984 s each on 16 vCPUs (AMD EPYC, Intel Xeon).", "HSE06 single point in our DFT code, 4 runs (160 atoms): 508 to 634 s each on 16 vCPUs (AMD EPYC)."]}